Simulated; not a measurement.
{"formula": "Sr4Ag3Au5", "space_group": "Pm", "property": "relaxed structure and formation energy", "method": {"name": "r²SCAN", "program": "dft", "known_error": "On alloys and other crystals with few anions or none in our tests, it missed measured formation enthalpies by 0.05 eV per atom and volumes by 1.5% on average. Its competing phases and elements may have used any of our builds. Put on one zero, their energies agreed within 0.13 meV per atom in nine of ten, but about one magnetic run in fifty ended in another state."}, "notes": ["A learned potential took the relaxation's first steps, and DFT finished it. No distortion of lower symmetry was looked for, except any that an order of spins or orbitals brings, so the crystal may be unstable against one.", "The values with spin–orbit coupling rest on a further run, with no atom moved. All the others leave it out.", "The hull is built from a list of measured and predicted phases of these elements, in the same method. Most of those were relaxed by a learned potential and then loosely by DFT, which in a few left the potential's cell as it was.", "In our tests the cohesive energies of 22 transition metals missed by 0.4 eV per atom on average, and a compound carries its elements' errors in proportion.", "The states at the Fermi level are averaged over about 0.1 eV.", "A label such as Sr1 counts that element's sites, in the structure's order.", "The formation energy is relative to fcc Sr (ferromagnetic in r²SCAN, unlike the real metal; the moments lower that metal by about 8 meV per Sr atom), fcc Ag and fcc Au.", "Our list of phases has no other structure of this formula, so none was compared."], "values": {"formation_energy_eV_per_atom": -0.631, "energy_above_hull_meV_per_atom": 0, "cohesive_energy_eV_per_atom": 3.37, "band_gap_eV": 0.0, "states_at_fermi_level_per_eV_per_atom": 0.3, "unenhanced_sommerfeld_coefficient_mJ_per_K2_per_mol_of_atoms": 0.7, "density_g_per_cm3": 9.24, "volume_Å3_per_atom": 24.85, "magnetic_order": "none", "formation_energy_with_spin_orbit_eV_per_atom": -0.626, "band_gap_with_spin_orbit_eV": 0.0, "states_at_fermi_level_with_spin_orbit_per_eV_per_atom": 0.31, "dimensions_of_bonding": 3, "is_polar": true, "nearest_neighbours_Å": {"Ag–Au": 2.77, "Au–Au": 2.81, "Sr–Au": 3.24}, "neighbours": {"Sr1": "8 Au at 3.29 to 3.54 Å, 4 Ag (1 at 3.39, 1 at 3.46 and 2 at 3.52 Å) and 2 Sr at 3.80 and 3.90 Å", "Sr2": "8 Au at 3.30 to 3.63 Å, 4 Ag (2 at 3.31, 1 at 3.38 and 1 at 3.39 Å) and 2 Sr at 3.80 and 3.90 Å", "Sr3 and Sr4": "7 Au at 3.24 to 3.57 Å, 5 Ag at 3.27 to 3.51 Å and 2 Sr at 3.83 to 3.87 Å", "Ag1, Ag2 and Ag3": "4 Au at 2.77 to 3.01 Å and 6 Sr at 3.27 to 3.52 Å", "Au1": "2 Ag at 2.78 and 3.01 Å, 2 Au at 2.81 Å and 6 Sr at 3.26 to 3.54 Å", "Au2": "4 Ag (2 at 2.79, 1 at 2.80 and 1 at 3.00 Å) and 6 Sr at 3.29 to 3.63 Å", "Au3": "4 Au (3 at 2.81 and 1 at 3.15 Å) and 6 Sr (3 at 3.29, 2 at 3.40 and 1 at 3.45 Å)", "Au4": "3 Ag (2 at 2.77 and 1 at 3.01 Å), 1 Au at 2.81 Å and 6 Sr at 3.24 to 3.57 Å", "Au5": "3 Ag (2 at 2.79 and 1 at 2.80 Å), 1 Au at 3.15 Å and 6 Sr at 3.27 to 3.56 Å"}, "shortest_distances_of_other_pairs_Å": {"Ag–Ag": 3.89}, "lowest_mixture_of_other_formulas": [{"formula": "SrAgAu", "space_group": "Pnma", "share_of_atoms": 0.75, "formation_energy_eV_per_atom": -0.576, "structure_is_by_analogy": true}, {"formula": "SrAu2", "space_group": "Imma", "share_of_atoms": 0.25, "formation_energy_eV_per_atom": -0.793, "structure_is_from": "the Materials Project"}], "energy_above_that_mixture_meV_per_atom": -1}, "structure": {"cell": {"a": 7.573, "b": 4.759, "c": 8.276, "beta": 90.48}, "sites": [["Sr", "1a", 0, 0, 0], ["Sr", "1a", 0.4944, 0, 0.0834], ["Sr", "1b", 0.0078, 0.5, 0.5773], ["Sr", "1b", 0.5043, 0.5, 0.4917], ["Ag", "1a", 0.3204, 0, 0.7052], ["Ag", "1a", 0.8131, 0, 0.3712], ["Ag", "1b", 0.6871, 0.5, 0.8695], ["Au", "1a", 0.2109, 0, 0.3834], ["Au", "1a", 0.7162, 0, 0.6964], ["Au", "1b", 0.2029, 0.5, 0.2027], ["Au", "1b", 0.2902, 0.5, 0.8738], ["Au", "1b", 0.7873, 0.5, 0.1959]], "relaxed_in": "r²SCAN", "before_relaxation": {"source": "a guess, made by putting other elements into another crystal's structure, and relaxing or resizing it with learned potentials", "space_group": "Pm", "cell": {"a": 7.596, "b": 4.772, "c": 8.246, "beta": 90.39}, "sites": [["Sr", "1a", 0, 0, 0], ["Sr", "1a", 0.4959, 0, 0.0781], ["Sr", "1b", 0.0018, 0.5, 0.5731], ["Sr", "1b", 0.499, 0.5, 0.4935], ["Ag", "1a", 0.3084, 0, 0.7022], ["Ag", "1a", 0.8028, 0, 0.371], ["Ag", "1b", 0.6936, 0.5, 0.869], ["Au", "1a", 0.2051, 0, 0.3775], ["Au", "1a", 0.7089, 0, 0.6985], ["Au", "1b", 0.2035, 0.5, 0.1998], ["Au", "1b", 0.292, 0.5, 0.8693], ["Au", "1b", 0.7886, 0.5, 0.1986]]}}, "notes_on_the_results": {"notes": ["The relaxed crystal is itself among the listed phases, one built by analogy with a form of Ca₄Au₅Cd₃.", "No lower state came from starting with parallel spins.", "Its electrons could fill whole bands, but these overlap the next by at least 1.54 eV."]}, "run_times": {"relaxation_and_ground_state": ["The learned potential PET-MAD, first guess at the structure, which DFT may not use (12 atoms): 13 s on 4 vCPUs (AMD EPYC).", "r²SCAN single point, 2 runs (12 atoms): 28 s (120 k-points, light settings) and 32 s (32 k-points, spin-polarised) on 4 vCPUs (AMD EPYC).", "r²SCAN single point, 3 runs (12 atoms): from 17 s (120 k-points, spin-polarised, light settings) to 27 s (288 k-points) on 16 vCPUs (AMD EPYC), summing to 62 s.", "r²SCAN relaxation, 2 runs (12 atoms): 28 s (144 k-points, 5 steps) and 42 s (288 k-points, 4 steps) on 16 vCPUs (AMD EPYC).", "r²SCAN single point with band energies (12 atoms, 144 k-points, bands at 224 k-points): 29 s on 16 vCPUs (AMD EPYC).", "r²SCAN single point with density of states (12 atoms, 72 k-points, 576-point k-mesh for the density of states): 25 s on 16 vCPUs (AMD EPYC).", "r²SCAN+SOC single point with density of states (12 atoms, 72 k-points, 576-point k-mesh for the density of states): 1.7 min on 16 vCPUs (AMD EPYC).", "Together these used 81 vCPU-minutes."]}}